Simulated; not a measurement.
{"step": "Ru(acac)(CO)* → Ru(CO)* + acac*", "abbreviations": {"acac": "acetylacetonate, C5H7O2"}, "face": "CsCl-type RuSi(110)", "about": "Part of a network of reactions for the thermal atomic layer deposition of RuSi on itself. The slab was cut from the crystal at rev-vdW-DF2's lattice (a = 2.931 Å), and is 6.3 Å thick, with its lowest 50% of atoms held and Ru and Si outermost. In rev-vdW-DF2 it had the lowest surface energy of 8 endings of 5 low-index faces that aren't polar, each in its smallest cell, at chemical potentials midway between those of the film's equilibria with its two neighbouring solids. In rev-vdW-DF2's tests of this slab with Cl, CO and an adatom, a finer k-mesh than the energies' moved an energy of adsorption by up to 0.03 eV (1.5%), a wider cell (where the site was the same) by 0.02 eV (1.1%), and more held layers by 0.04 eV (2.2%), where the percentages are of those energies' mean size. The film is taken to be this form of the crystal, though it may grow in another, or be amorphous.", "method": "Plane-wave PAW DFT in our DFT code. rev-vdW-DF2 made the structures and vibrations, from starts that learned potentials proposed, and r²SCAN+rVV10, optB88-vdW and RPBE are single points on those structures. optB88-vdW is close kin to rev-vdW-DF2, so their agreement shows little, and RPBE has no dispersion, so it binds large fragments too weakly. A star marks what is adsorbed. Each fragment is alone in its cell on a clean face, where a film that grows is crowded and rough. Energies are electronic, with no zero-point energy unless they say so. The slab is Ru56Si56, with its lowest 56 atoms held, in a cell of 1.70 nm² by 25 Å, with a dipole correction. Its k-mesh is 2×2 shifted for structures and 3×3 for energies, which are extrapolated from a Gaussian smearing of 0.2 eV. Each energy had a search for lower electronic states. rev-vdW-DF2's also tested for a magnet, and the other methods have spin only where it found one. Wavenumbers are with the slab held still, so by the reduced mass the stretch of a bond to one of its atoms is too low, by up to about half where that atom is much the lighter. Reactants and products are each at their lowest found, and apart, from runs that aren't among those timed here. Atoms count as bonded within 1.22 times the sum of their covalent radii plus 0.1 Å, and hollows of different stacking aren't told apart.", "search": "The learned potential PET-MAD began 32 scans, and refined the lowest, which it also tried at 24 other places. Another learned potential climbed from 32 copies of the lowest tops. DFT tried 4 of the lowest paths, and a lower one may exist. Moves between sites and conformers are taken to be faster than the step. One calculator jumped between all these structures, which is the likely cause of any warning on its trajectory's energy.", "known_errors": ["Against 15 barriers of small molecules on Ru, Rh, Ir and NiAl, derived from measurements (three are those of functionals that match molecular beams, one of them RPBE), the mean absolute error was 0.41 eV (46% of the mean size) in rev-vdW-DF2, 0.50 (55%) in r²SCAN+rVV10, 0.35 (39%) in optB88-vdW and 0.16 (18%) in RPBE. On average rev-vdW-DF2 put the 7 from the gas 0.56 eV (77%) too low, the 5 splittings on the surface 0.29 eV (31%) too low and the 3 recombinations 0.28 eV (22%) too high. In rev-vdW-DF2, 29 differences between them of over 0.2 eV (0.87 on average) were 58% off, and 86% had the right sign. So rev-vdW-DF2 missed our pass mark (0.2 eV and 25%, with differences under 50% off and 85% right in sign). RPBE met it. Trends between faces are barely tested. No measured case had a halogen, a precursor or a large ligand, or was on Mo or a silicide.", "In all 26 whole reactions that were checked against tabulated enthalpies (of metal halides, carbonyls and RuO₄), all four methods put the way from the gaseous precursor to the film too far uphill, by a mean 1.6 to 1.9 eV a molecule (47% to 57% of the mean size). Their spread doesn't show this error, and how it's shared among the steps is unknown.", "A random 162 steps were searched again on PET-MAD alone, about three times as hard and from another seed. In rev-vdW-DF2 its top was over 0.1 eV lower (about 14% of a typical barrier) in 24, and that much higher in 11. Only 10 of the lower ones were converged saddles that lead to the products, and those were at most 0.5 eV lower.", "As a test of the program alone, VASP made r²SCAN+rVV10 single points on the same structures for 1099 steps of smaller fragments without spin. Its barriers differed from our DFT code's by a mean 0.004 eV (0.6% of their mean size), and by at most 0.03."], "outcome": "The top is a saddle that was converged on DFT's forces, with a negative curvature along its mode. DFT relaxations from its two sides gave the structures before and after it. Those could stop at 0.05 eV/Å, so either may be a shelf and no true minimum.", "top_above_the_reactants_eV": {"rev-vdW-DF2": 1.19, "r²SCAN+rVV10": 1.3, "optB88-vdW": 0.97, "RPBE": 0.77, "range": "0.53 eV, 50% of their mean size (0.33 eV without RPBE)"}, "reaction_energy_eV": {"rev-vdW-DF2": 0.95, "r²SCAN+rVV10": 1.06, "optB88-vdW": 0.91, "RPBE": 0.79, "range": "0.27 eV, 29% of their mean size (0.15 eV without RPBE)", "signs": "agree"}, "rates": {"about": "By transition-state theory, at kT/h over the highest in free energy of the top and the two sides, with no tunnelling, diffusion or count of equivalent paths. Where two fragments meet, a constant is per site, and is to be multiplied by both coverages. The adsorbate's atoms vibrate harmonically on a rigid slab, with imaginary modes and those under 50 cm⁻¹ raised to that, which understates the entropy of what is loosely bound.", "°C": [200, 300, 400], "forward": {"rev-vdW-DF2_zero_point_change_to_the_top_eV": -0.03, "rev-vdW-DF2_prefactor_over_the_top_at_300_°C_per_s": "9.1e+13", "log10_rate_constant_per_s": {"rev-vdW-DF2": [1.6, 3.8, 5.3], "r²SCAN+rVV10": [0.4, 2.8, 4.5], "optB88-vdW": [3.6, 5.3, 6.6], "RPBE": [4.9, 6.4, 7.5], "range": [4.5, 3.6, 3.0], "range_without_RPBE": [3.2, 2.5, 2.1]}}, "backward": {"rev-vdW-DF2_zero_point_change_to_the_top_eV": -0.02, "rev-vdW-DF2_prefactor_over_the_top_at_300_°C_per_s": "6.1e+13", "log10_rate_constant_per_s": {"rev-vdW-DF2": [11.4, 11.9, 12.2], "r²SCAN+rVV10": [11.3, 11.8, 12.1], "optB88-vdW": [13.0, 13.1, 13.1], "RPBE": [13.0, 13.1, 13.1], "range": [1.7, 1.3, 1.0], "range_without_RPBE": [1.7, 1.3, 1.0]}}}, "in_rev-vdW-DF2": {"apart": {"Ru(acac)(CO)*": "Ru to 2 Ru and 2 Si; C to 1 Ru (×2)", "Ru(CO)*": "Ru to 2 Ru and 2 Si", "acac*": "O to 1 Ru; C to 1 Ru (×2); O to 1 Si"}, "along_the_path": {"before": {"eV_against_the_top_on_the_structures_mesh": -0.47, "parting_Ru1–O7_Å": 2.08, "bonded": "Ru to 2 Ru and 2 Si; O to 1 Si"}, "top": {"eV_against_the_top_on_the_structures_mesh": 0.0, "parting_Ru1–O7_Å": 2.69, "bonded": "Ru to 2 Ru and 2 Si; O to 1 Ru; O to 1 Si"}, "after": {"eV_against_the_top_on_the_structures_mesh": -0.06, "parting_Ru1–O7_Å": 3.54, "bonded": "Ru to 2 Ru and 2 Si; O to 1 Ru; O to 1 Si"}}, "at_the_top": {"bonds_to_the_slab_Å": {"Ru1–Si(s)": [2.25, 2.32], "Ru1–Ru(s)": [2.78, 2.89], "O7–Ru(s)": [2.26], "O15–Si(s)": [1.75]}, "own_bonds_Å": {"C2–C6": 1.5, "C6–O7": 1.27, "C6–C8": 1.43, "C8–C10": 1.38, "C10–C11": 1.49, "C10–O15": 1.32, "Ru1–C16": 1.87, "C16–O17": 1.17}, "bader_charge_e": -1.41, "bader_charges_e": {"Ru1": -0.29, "C2": 0.0, "C6": 0.81, "O7": -1.14, "C8": -0.03, "C10": 0.65, "C11": 0.01, "O15": -1.34, "C16": 0.81, "O17": -1.13}, "work_function_eV": {"clean": 5.13, "with_it": 4.55}, "d_band_centre_of_the_bonded_atoms_when_clean_eV": -1.32, "largest_move_of_a_slab_atom_Å": 0.51, "wavenumbers_cm-1": "16i 38 40 45 57 69 99 107 113 139 143 169 186 193 203 316 361 396 409 430 476 486 543 602 638 802 914 923 995 1002 1007 1010 1162 1230 1331 1336 1344 1403 1407 1417 1426 1471 1554 1904 2888 2929 2984 2993 3051 3051 3103", "structure_Å": "Ru1 0.00 0.00 1.65; C2 -3.20 -1.39 4.00; H3 -2.14 -1.64 4.10; H4 -3.67 -2.23 3.45; H5 -3.67 -1.30 4.98; C6 -3.34 -0.15 3.16; O7 -2.66 -0.12 2.08; C8 -4.20 0.90 3.58; H9 -4.87 0.69 4.41; C10 -4.15 2.20 3.13; C11 -5.05 3.27 3.66; H12 -4.46 4.13 3.99; H13 -5.68 3.63 2.82; H14 -5.70 2.91 4.46; O15 -3.25 2.61 2.25; C16 0.90 -1.20 2.76; O17 1.50 -1.93 3.44; Si(s) -0.94 -0.95 -0.17; Si(s) 1.55 0.98 0.23; Ru(s) -0.92 1.90 -0.17; Ru(s) 1.52 -1.69 -0.15; Ru(s) -3.30 0.12 -0.07; Si(s) -3.26 2.66 0.50"}}, "notes": ["Whatever has over nine atoms other than H is in a wider cell than the rest. Each energy is taken against its own cell's clean slab."], "run_times": ["a search for a fragment's poses with the learned potential PET-MAD (129 atoms): 1,066 s on 16 vCPUs (AMD EPYC).", "a search for a step's saddles with the learned potential PET-MAD (129 atoms): 2,408 s on 16 vCPUs (Intel Xeon).", "rev-vdW-DF2 search for a saddle and its ends in our DFT code, with the learned potential PET-MAD choosing the steps, 2 runs (129 atoms): 1,171 to 4,304 s each on 16 vCPUs (AMD EPYC, Intel Xeon).", "rev-vdW-DF2 relaxation of a slab in our DFT code (112 atoms): 51 s on 16 vCPUs (AMD EPYC).", "rev-vdW-DF2 single point on a slab in our DFT code, with a search for lower electronic states, 3 runs (112 to 129 atoms): 32 to 598 s each on 16 vCPUs (AMD EPYC, Intel Xeon).", "r²SCAN+rVV10 single point on a slab in our DFT code, with a search for lower electronic states, 2 runs (112 to 129 atoms): 232 to 274 s each on 16 vCPUs (AMD EPYC).", "optB88-vdW single point on a slab in our DFT code, with a search for lower electronic states, 2 runs (112 to 129 atoms): 64 to 87 s each on 16 vCPUs (AMD EPYC).", "RPBE single point on a slab in our DFT code, with a search for lower electronic states, 2 runs (112 to 129 atoms): 51 to 94 s each on 16 vCPUs (AMD EPYC, Intel Xeon).", "searches for saddles and their ends with a learned potential, and not DFT (129 atoms): 14 s on one shared H100.", "rev-vdW-DF2 force constants of an adsorbate by finite differences in our DFT code, 3 runs (129 atoms): 900 to 1,173 s each on 16 vCPUs (AMD EPYC)."]}